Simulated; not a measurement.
{"formula": "La2Pt4AuSn3", "space_group": "P-4m2", "property": "Bader charges", "method": {"name": "r²SCAN, with Bader's analysis of the density", "program": "our DFT code", "known_error": "In our tests on over 100 crystals, our DFT code's and VASP's mean charges of an element differed by 0.01 e in the median, and by about 0.3 e at most, in perchlorates, where our DFT code's match a calculation with all the electrons."}, "notes": ["Sites are numbered by element in the order of the structure's list, and are given only where an element's atoms differ by 0.05 e or more.", "A Bader charge is not an oxidation state: in a salt it's usually smaller, and in an alloy it also counts how the atoms share the space.", "Our own script averages the atoms' charges, and gives any maximum of the density on a bond between two like atoms of a non-metal or metalloid to those atoms.", "Electrons between the atoms, as in an electride, count as an atom's unless the density has a maximum there.", "The values leave out spin–orbit coupling."], "structure": {"cell": {"a": 4.544, "c": 10.857}, "sites": [["La", "2g", 0, 0.5, 0.2574], ["Pt", "1a", 0, 0, 0], ["Pt", "1b", 0.5, 0.5, 0], ["Pt", "2g", 0, 0.5, 0.6367], ["Au", "1c", 0.5, 0.5, 0.5], ["Sn", "1d", 0, 0, 0.5], ["Sn", "2g", 0, 0.5, 0.8737]], "relaxed_in": "r²SCAN", "starting_structure": "a calculated one from the Alexandria database"}, "values": {"mean_charges_e": {"La": 1.7, "Pt": -1.14, "Au": -0.48, "Sn": 0.54}, "charges_of_unlike_sites_e": {"Pt1": -1.06, "Pt2": -1.08, "Pt3": -1.2, "Sn1": 0.45, "Sn2": 0.59}, "mean_basin_volumes_Å3": {"La": 22.6, "Pt": 24.8, "Au": 21.8, "Sn": 19.3}}, "ground_state": {"method": "r²SCAN", "program": "our DFT code", "energy_above_hull_meV_per_atom": 59, "magnetic_order": "none"}, "run_times": {"this_property": ["Our DFT code, r²SCAN single point with Bader charges (10 atoms, 384 k-points): 47 s on 4 vCPUs (AMD EPYC)."]}}